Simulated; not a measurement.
{"formula": "SrSn(PO4)2", "space_group": "C2/c", "property": "point defect", "of": {"defect": "Sn vacancy"}, "method": {"name": "r²SCAN supercell at one k-point, searched from several starting structures in PBEsol, corrected for its size, and set against HSE06's band edges", "program": "VASP 6.6.1, with our DFT code for the band edges and the permittivity, and pydefect 0.10.1 for the correction"}, "notes": ["Charges from +2 to −4 were calculated, in a supercell of 96 atoms whose images lie 9.7 Å apart. There, at one mean-value k-point, away from Γ, VASP relaxed 64 defect structures with PBEsol, and then, with r²SCAN, the best at each charge that the defect held. A relaxation stops, often at its first step in the second functional, once it is predicted to gain under 4 meV more in the first or 8 meV in the second, and that gain is counted. One that runs out of steps may have up to 50 meV left. The size correction (after Kumagai and Oba) uses a static permittivity of 6.5 to 9.5 by axis.", "Only the nearest neighbours are listed, so longer bonds may be left out.", "The remaining notes are on the crystal's structure and ground state.", "The gap in r²SCAN is typically 20 to 30% too narrow, by our tests."], "caution": "Some of these results are doubtful; see the notes after them.", "values": {"stable_charges": null, "transition_levels": null, "formation_energy_with_fermi_level_at_valence_band_top_eV": null, "formation_energy_with_fermi_level_in_mid_gap_eV": null}, "structure": {"cell": {"a": 16.746, "b": 5.24, "c": 8.133, "beta": 115.98}, "sites": [["Sr", "4e", 0, 0.6796, 0.25], ["Sn", "4c", 0.25, 0.25, 0], ["P", "8f", 0.1416, 0.2383, 0.258], ["O", "8f", 0.0513, 0.2801, 0.1012], ["O", "8f", 0.1416, 0.0197, 0.8544], ["O", "8f", 0.1584, 0.459, 0.3983], ["O", "8f", 0.2209, 0.2297, 0.2127]], "relaxed_in": "r²SCAN", "starting_structure": "a measured one from the Crystallography Open Database"}, "ground_state": {"method": "r²SCAN", "program": "our DFT code", "energy_above_hull_meV_per_atom": 0, "magnetic_order": "none"}, "notes_on_the_results": {"notes": ["The band edges are HSE06's, by our DFT code, 5.8 eV apart. Aligned by the mean electrostatic potential, HSE06's valence-band top lies 0.84 eV below r²SCAN's, and its conduction-band bottom 0.30 eV above r²SCAN's, whose gap is 4.69 eV with the supercell's settings. These values leave out spin–orbit coupling, which hardly changes the ground state's gap. Unless it is said below, a deep level stays put while those edges move, so its depth changes by that edge's shift.", "The defect's levels aren't settled, since at a charge of +1 and −1 a run didn't finish or didn't settle, and at a charge of +2 the whole cell rearranged. Started from the same rearrangement, the perfect supercell gains nothing that matters in PBEsol, so the rearrangement is the defect's own, and reaches too far for this cell.", "The study goes on without counting those runs of the defect, so none of the numbers below is settled. That leaves no calculated state at a charge of +1, though one there may be stable. It may lie far lower, so any formation energy below may be far too high, and any charge beyond those that were calculated is a guess. As the Fermi level rises through the gap, the defect's charge goes from 0 to −3, then −4. (0/−3) isn't settled: at a charge of −1, a state that holds its hole may be missing. The charge of 0 may not be stable at all, since the state at a charge of −1 may lie lower. (−3/−4) lies 4.63 eV above the valence-band top and 1.19 eV below the conduction-band bottom: its hole traps itself on a single O (one with 1 P neighbour). That comes from the closed shell's own orbital, counted from the band edge, which avoids the self-interaction that spreads such a carrier. This level moves with that edge, so HSE06's shift is no part of its depth.", "At a charge of −4, its 6 nearest O (at first 2.00 to 2.07 Å away) move by up to 0.4 Å outwards and 0.1 Å inwards. At a charge of 0, one O atom nearby moves 2.4 Å, into the empty site, and then has 2 O at 1.43 to 1.50 Å, while 2 other O atoms move 1.5 to 1.6 Å away from the site. At a charge of −3 the defect has the trapped hole. 83% of its orbital is on one O, with 7% on another O nearby. The first O's bond to P, of 1.45 Å, lengthens by 0.11 Å.", "Formation energy, not settled: 5.81 eV with the Fermi level in mid-gap (7.47 eV at the valence-band top and −4.13 eV at the conduction-band bottom), under the conditions of growth that favour the defect most, with a chemical potential, counted from the element at 0 K, of −4.07 eV for Sn, in equilibrium with O₂ gas at 1000 K and 1 bar, solid Sr₂P₂O₇ from the Materials Project and solid SnP₂O₇ from the Materials Project. Under the conditions that favour it least, it costs 4.02 eV more. Where the energy is below zero, the defect would form until it had moved the Fermi level.", "At a charge of −3 the defect can capture an electron from the conduction-band bottom, which frees 1.19 eV. Its luminescence isn't settled, since its levels aren't, so these numbers are only for information. The atoms then move, by 2.8 amu^½ Å in mass-weighted distance, and give 1.49 eV to phonons, which is more than that, so it gives off no light. Of that relaxation, 0.39 eV is the correction for the cell's size, mostly for the ions' polarisation beyond it. The motion and its forces are only those within the cell. By the forces that set off that motion, the phonons' mean energy is 101 meV, and so the Huang–Rhys factor is 15. The two states' parabolas cross 0.01 eV up, which is the classical barrier to capture without light. Any error in HSE06's gap passes into these energies.", "At a charge of +2, 0, −1 and −2 at least one starting structure didn't settle, or rearranged the whole cell, and is left out. At a charge of −2 or above, the vacancy's holes can bond the anions around it in many ways. So further starting structures brought those anions together, or moved one towards the empty site. The most promising new structures, if any, were also relaxed in r²SCAN, and count where it finds them clearly lower. A still lower one isn't ruled out.", "These further numbers aren't settled. A state at a charge of +2 isn't counted, since the whole cell rearranged. A state at a charge of −1 isn't counted, since this method can't put a further, loosely held hole on the same footing as the trapped first one. If they are counted, then by r²SCAN's own states, at +2, 0, −1, −2, −3 and −4, without the trapped one, (+2/0) lies 0.33 eV above the valence-band top, the metastable (−1/−2) lies 2.13 eV above the valence-band top and (0/−2) lies 2.36 eV above the valence-band top."], "on_the_method": {"known_error": "This sort of defect wasn't checked systematically, but donors' levels deeper than 0.1 eV were 0.4 eV from measured ones on average, and anion vacancies' 0.6 eV; formation energies were 0.5 eV off for Schottky and Frenkel pairs, nearly all in halides, and a like calculation of neutral oxygen vacancies was 0.8 eV off."}}, "run_times": {"this_property": ["Our DFT code, r²SCAN single point (24 atoms, 36 k-points): 17 s on 4 vCPUs (AMD EPYC).", "Our DFT code, HSE06 single point (24 atoms, 16 k-points): 40 s on 16 vCPUs (AMD EPYC).", "Our DFT code, r²SCAN single point with band energies (24 atoms, 72 k-points, bands at 4 k-points): 8 s on 16 vCPUs (AMD EPYC).", "Our DFT code, r²SCAN DFPT Γ-point phonons, permittivity and Born charges with their ground state (24 atoms, 36 k-points, further k-points of its own for the field's response): 44 s on 16 vCPUs (AMD EPYC).", "pydefect, finite-size charge corrections, 62 runs: 2 to 4 s each on 4 vCPUs, summing to 2.7 min.", "Its runs, timed or not, include those on the perfect crystal, and any on an element, but not those behind its hull of competing phases."]}}